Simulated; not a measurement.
{"material": "amorphous Hf₅₉La₃₂Sr₉ oxide", "nominal_atomic_percent": {"Hf": 21.45, "La": 11.64, "O": 63.64, "Sr": 3.27}, "how_its_cells_were_made": "The learned potential PET-MAD-S 1.6 cooled 6 melts of about 103 atoms (starting temperature 4400 to 4500 K) at 97 to 300 K/ps, with its pressure corrected to DFT's, to 45% of their starting temperature, and then to 300 K in a few ps. VASP, in r²SCAN+rVV10 without spin, then relaxed each glass's atoms and volume at 0 K. Springs kept the hot anions from pairing. So fast a quench leaves more disorder than a real glass has, and the composition may really crystallise or unmix.", "cell": "Number 2 of 6. One cell's values scatter about the glass's.", "atoms_in_the_cell": {"Hf": 22, "La": 12, "O": 65, "Sr": 3}, "structure": {"method": "A learned potential's quench, last relaxed in r²SCAN+rVV10 by our DFT code.", "cubic_cell_side_angstrom": 11.416, "positions_angstrom": {"Hf": [[4.82, 11.07, 0.29], [1.1, 7.13, 4.25], [10.84, 4.8, 6.47], [1.6, 11.4, 1.39], [1.32, 6.35, 9.02], [4.29, 1.39, 3.35], [8.18, 7.02, 1.86], [3.55, 6.9, 6.12], [7.97, 10.44, 9.98], [6.09, 8.02, 11.15], [11.28, 3.38, 9.27], [1.76, 10.35, 4.3], [7.09, 2.94, 3.01], [4.83, 5.66, 8.79], [5.96, 2.23, 9.26], [5.63, 9.48, 7.74], [9.45, 9.01, 4.0], [0.51, 5.18, 0.74], [0.12, 0.21, 10.0], [8.18, 4.06, 7.59], [8.94, 1.1, 8.09], [8.04, 10.78, 1.86]], "La": [[5.16, 3.37, 6.06], [10.64, 1.36, 4.79], [3.01, 2.81, 11.21], [11.02, 9.34, 7.19], [1.83, 3.73, 3.42], [5.0, 5.43, 2.7], [2.66, 0.56, 7.49], [9.84, 2.14, 0.94], [7.38, 11.19, 5.42], [4.83, 9.18, 3.57], [10.57, 8.37, 11.3], [8.41, 5.33, 10.61]], "O": [[10.11, 1.69, 9.73], [9.92, 6.22, 1.06], [6.37, 4.44, 4.28], [10.36, 4.03, 11.01], [0.06, 3.63, 5.04], [5.68, 9.66, 5.77], [4.03, 10.31, 8.41], [3.44, 2.62, 4.72], [11.25, 7.8, 8.95], [9.21, 8.86, 1.93], [2.92, 0.06, 11.23], [0.67, 0.34, 3.21], [5.01, 7.0, 4.54], [0.98, 11.18, 5.95], [9.82, 10.59, 9.06], [11.32, 3.62, 2.03], [4.72, 1.75, 7.75], [9.28, 10.94, 0.21], [2.64, 8.49, 4.82], [2.57, 5.78, 4.59], [0.93, 6.89, 11.09], [7.65, 1.33, 1.73], [0.8, 4.7, 7.9], [1.26, 1.83, 9.13], [3.23, 6.62, 9.52], [6.68, 8.92, 9.41], [6.13, 7.38, 1.73], [2.43, 9.86, 2.39], [1.12, 10.57, 8.64], [0.49, 1.36, 0.29], [11.14, 6.48, 5.48], [7.39, 2.2, 7.24], [10.07, 2.81, 7.42], [5.07, 7.51, 7.47], [0.63, 6.2, 2.64], [9.01, 2.67, 3.56], [7.52, 3.55, 9.53], [9.58, 0.21, 6.47], [8.89, 4.93, 5.93], [6.04, 6.24, 10.32], [9.27, 11.06, 3.6], [7.61, 4.89, 1.85], [6.77, 10.17, 0.28], [8.14, 7.72, 11.25], [6.15, 1.64, 4.33], [7.16, 9.7, 3.41], [7.3, 10.78, 7.81], [2.49, 4.59, 1.33], [6.49, 5.1, 7.49], [1.93, 7.36, 7.27], [2.76, 1.66, 2.02], [0.03, 8.98, 4.3], [8.64, 7.1, 3.77], [7.53, 0.9, 9.75], [3.56, 11.25, 4.54], [1.32, 4.41, 10.33], [3.86, 5.14, 7.01], [4.65, 3.81, 9.62], [5.12, 3.06, 2.25], [5.12, 1.43, 10.84], [8.88, 8.96, 5.87], [0.61, 10.16, 11.41], [5.07, 11.26, 2.19], [4.43, 9.1, 11.4], [9.68, 5.05, 8.57]], "Sr": [[7.18, 6.84, 5.73], [2.52, 9.09, 10.02], [9.83, 4.93, 3.5]]}}, "density": {"method": "The volume that VASP's r²SCAN+rVV10 gave after the learned potential's quench.", "known_error": "It was 4% from the measured density (root mean square) in 45 oxide glasses and dense films.", "g_per_cm3": 7.7}, "thermal_conductivity": {"method": "Calculated by the harmonic theory of Allen and Feldman, in r²SCAN+rVV10 without spin, by our plane-wave PAW DFT code. That relaxed the cell's atoms again at its volume, to 0.003 eV/Å, and found its force constants by perturbation theory, at 500 eV and Γ. They were interpolated to 4×4×4 wavevectors, with the long-ranged forces of the Born charges. A mode's diffusivity sums its couplings to the others by the heat flux, and we gave that sum's delta function a Gaussian's standard deviation of 0.95 meV, which is four spacings of the lower half of the modes. The modes have Bose–Einstein statistics, and the structure is frozen at every temperature. Anharmonicity, the long free paths of sound waves, any electrons' heat and a film's interfaces are left out.", "known_error": "It usually reads low, and it failed its check on films. For about 55 bulk oxide glasses at room temperature, it gave a median 0.8 of the measured value, and 0.65 to 1.1 for eight in ten. About a quarter of those were measured as diffusivities, which we multiplied by our own heat capacities. For 19 oxide and nitride films the median was 0.8 too, but that range was 0.5 to 1.6, and it predicted the changes between one laboratory's films no better than assuming none. In–Zn and In–Ga–Zn oxides read 0.45 to 0.75, and no oxide of Hf or Zr could be checked. Other temperatures are nearly unchecked, and the cold values can be much lower still, as Si₃N₄'s was at 100 K.", "at_300_k_w_per_m_k": 0.721, "along_x_y_and_z_at_300_k_w_per_m_k": [0.706, 0.73, 0.729], "by_temperature_w_per_m_k": {"100 K": 0.392, "150 K": 0.521, "200 K": 0.613, "250 K": 0.677, "300 K": 0.721, "400 K": 0.774, "500 K": 0.803, "600 K": 0.82}}, "dielectric_response": {"method": "Perturbation theory in r²SCAN+rVV10 by our DFT code, on a shifted 2×2×2 mesh, with the ions' part from the harmonic modes at Γ. One soft mode can dominate that part in a cell.", "known_error": "These weren't themselves checked against measurements. In 356 oxide cells both constants were a median 2% above those of a method in VASP, whose static constant erred by about 25% against measured oxides. That one was 1.6 to 1.8 times too high for five of nine films with much La or Zr, and only 0.4 to 0.6 of the four highest measured constants, those of Nb₂O₅, SrTa₂O₆, LaLuO₃ and a bismuth borate.", "electronic_dielectric_constant": 4.09, "static_dielectric_constant": 20.9, "mean_born_charges_e": {"Hf": 4.75, "La": 4.18, "O": -2.5, "Sr": 2.52}}, "notes_on_the_results": {"remarks": ["1 of the 6 melts showed Bragg peaks at first, and ended amorphous only when cooled again, faster."]}, "run_times": ["r²SCAN+rVV10 relaxation, perturbation theory with a field and Allen–Feldman sums in our DFT code (102 atoms): 955 s on 16 vCPUs (AMD EPYC)."]}